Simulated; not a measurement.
{"formula": "TaRhGe", "space_group": "F-43m", "property": "band gap under pressure", "method": {"name": "r²SCAN, from cells of slightly less and more volume with the shape and atoms relaxed, at 0 K", "program": "dft", "known_error": "In our tests of r²SCAN on nine mostly stiff crystals without moments, the gap's dE/d ln V was on average 1.0 eV from the measured one and its dE/dP 7 meV per GPa, though a soft crystal's error per GPa can be many times that."}, "notes": ["The slopes leave out spin–orbit coupling, which can change them.", "The remaining notes are on the crystal's structure and ground state.", "In an intermetallic compound, boride, carbide or silicide of a transition metal, the gap in r²SCAN can be too wide as well as too narrow."], "caution": "Some of these results are doubtful; see the notes after them.", "values": {"gap_slope_with_pressure_meV_per_GPa": null, "gap_slope_with_log_volume_eV": null, "least_direct_gap_slope_with_log_volume_eV": 0.06, "hydrostatic_bulk_modulus_GPa": 200}, "structure": {"cell": {"a": 5.935}, "sites": [["Ta", "4a", 0, 0, 0], ["Rh", "4c", 0.25, 0.25, 0.25], ["Ge", "4b", 0.5, 0.5, 0.5]], "relaxed_in": "r²SCAN", "starting_structure": "a calculated one from the Alexandria database"}, "ground_state": {"method": "r²SCAN", "program": "dft", "energy_above_hull_meV_per_atom": 0, "band_gap_eV": 1.31, "band_gap_with_spin_orbit_eV": 1.24, "magnetic_order": "none"}, "notes_on_the_results": {"notes": ["With 2% less and more volume (steps of 0.02 in ln V), and the shape and atoms relaxed, the pressure changes by +4.18 and −3.82 GPa, which is a bulk modulus of 200 GPa.", "The r²SCAN gap changes by +5 meV when squeezed and by −13 meV when stretched. Those make no single slope, as the top of the valence bands moves to another k-point when squeezed. The squeezed side alone gives a dE/d ln V of −0.24 eV and the stretched side −0.65, and neither counts as a result.", "The least direct gap changes by −3 meV when squeezed and by 0 meV when stretched, so its dE/d ln V is 0.06 eV and its dE/dP is −0.3 meV per GPa. The two sides differ, so that slope is rough.", "A slope of under 1 eV in the volume is within the method's error, so even its sign is unsure."]}, "run_times": {"this_property": ["r²SCAN relaxation in a fixed cell, 3 runs (3 atoms, 9×9×9 k-mesh, 1 step): 6 to 9 s each on 4 vCPUs (AMD EPYC), summing to 21 s.", "r²SCAN single point with band energies, 3 runs (3 atoms, 6×6×6 k-mesh, bands at 33 k-points): 5 to 6 s each on 4 vCPUs (AMD EPYC), summing to 16 s.", "Together these used 2.5 vCPU-minutes."]}}